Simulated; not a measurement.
{"formula": "BaO", "space_group": "Fm-3m", "property": "relaxed structure and ground state", "method": {"name": "revPBE", "program": "dft", "in_general": "The crystal is relaxed with density functional theory in a plane-wave PAW code, using revPBE, a GGA functional, with spin. DFT starts from a learned potential's guess (PET-MAD or PET-OMat) where that lies near the starting structure, and from the starting structure too where the guess goes far. A few collinear magnetic orders are tried wherever a moment survives, and the relaxation keeps the starting symmetry unless such an order lowers it. All this is at 0 K, for perfectly ordered crystals, without zero-point energy, spin–orbit coupling, a Hubbard U or long-range dispersion forces."}, "values": {"volume_Å3_per_atom": 22.22, "density_g_per_cm3": 5.73, "formation_energy_eV_per_atom": -2.378, "band_gap_eV": 2.27, "least_direct_gap_eV": 2.27, "magnetic_order": "none"}, "structure": {"cell": {"a": 5.623}, "sites": [["Ba", "4a", 0, 0, 0], ["O", "4b", 0.5, 0.5, 0.5]], "relaxed_in": "revPBE", "starting_structure": "a measured one from the Crystallography Open Database", "before_relaxation": {"space_group": "Fm-3m", "cell": {"a": 5.523}, "sites": [["Ba", "4a", 0, 0, 0], ["O", "4b", 0.5, 0.5, 0.5]]}}, "measured": ["Measured at an unlisted temperature: a = 5.523 Å (Wyckoff, Crystal Structures, volume 1, 1963; COD 9008599). That cell is probably in the old kX units, and so may be 0.2% too short. The relaxed volume is 5.5% larger."], "notes_on_the_results": {"notes": ["Relaxed BaO: space group Fm-3m, 2 atoms in the primitive cell, 22.22 Å³ per atom, 5.73 g/cm³", "Neighbours: Ba has 6 O at 2.81 Å [BaO₆ octahedron]. O has 6 Ba at 2.81 Å. The shortest Ba–Ba distance is 3.98 Å.", "Formation energy: −2.378 eV per atom, from bcc Ba (space group Im-3m) and O₂ molecules.", "Magnetism: no moments survive from a start with parallel spins.", "Band gap (revPBE): 2.27 eV, direct, at X."]}, "run_times": {"this_calculation": ["The learned potential PET-MAD, first guess at the structure, which DFT may not use (2 atoms): 9 s on 4 vCPUs (AMD EPYC).", "revPBE single point, 2 runs (2 atoms): 1 s (6×6×6 k-mesh, spin-polarised) and 1 s (1,024 k-points) on 4 vCPUs (Intel Xeon).", "revPBE relaxation (2 atoms, 6×6×6 k-mesh, 5 steps): 2 s on 4 vCPUs (Intel Xeon).", "revPBE single point with band energies, 3 runs (2 atoms, 6×6×6 k-mesh): from 1 s (bands at 68 k-points) to 1 s (bands at 6 k-points) on 4 vCPUs (Intel Xeon), summing to 3 s.", "Together these used 64 vCPU-seconds."]}}